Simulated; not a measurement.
{"reaction": "[Fe(C₄H₄O₆)(H₂O)₃] + 2 H₂O ⇌ [Fe(C₄H₄O₆)(OH)(H₂O)₄]⁻ + H⁺", "what": "Loss of a proton from Fe(II) with 1 × L-tartrate, at a net charge of 0", "ligand": {"name": "L-tartrate", "as_a_neutral_molecule": "C₄H₆O₆", "SMILES_without_its_movable_protons,_and_with_its_donors_numbered": "[O-:2]C(=[O:3])[C@H]([O-:1])[C@@H]([O-:6])C([O-:4])=[O:5]"}, "about": "An equilibrium in water at 25 °C and infinite dilution, of the sort that decides what wet etches, cleans and polishes dissolve and keep in solution. A complex here has one central atom, and is given in its lowest form found, with whatever number of bound waters that has. Ions and ligands are crossed to fill series, so many of these species would really precipitate, polymerise or react further, or form too slowly to be seen, and none of that is considered.", "series": ["Loss of a proton from M(II) with 1 × L-tartrate, at a net charge of 0", "Loss of a proton from Fe(II) with 1 × L, at a net charge of 0", "Loss of a proton from Fe(II) with n × L-tartrate, at a net charge of +2 − 2n", "Loss of a proton from Fe(II) with 1 × L-tartrate, at a net charge of q"], "method": {"solvent": "There are two models of the water, both inside a continuum. The fuller one gives each solute 12 explicit outer waters, beyond any that are bound to its centre. The other has no outer waters. The continuum has no hydrogen bonds, and hydrates small or highly charged ions too weakly, so without outer waters a reaction that neutralises charge is often too favourable by many powers of ten.", "structures": "The learned potential OrbMol-v2, with a cheap continuum and corrections from DFT, searched the number of bound waters, the donors, the protons' places, the shape and the conformation. The lowest forms were then relaxed in B3LYP-D4 by PySCF, in C-PCM water with SMD's radii, with def2-SVP on H to F, def2-TZVP on heavier atoms (less the main groups' f functions), and diffuse functions on N, chalcogens and halogens. They were ranked by their free energy in ωB97M-V, the main method, less 8 kJ/mol for each bound water, which is our estimate of its gain from outer waters. The lowest was given outer waters, as were any close second and any likely form with one or two more bound waters, which may last only among outer ones. The lowest of those was then taken, by that method and the potential's vibrations, or by DFT's own where those were in doubt. It's used in every method. The model with no outer waters uses the form from which that cluster was begun, which needn't be its own lowest. Except under its clusters, a species is described below as it is with no outer waters.", "outer_waters": "The learned potential searched about 250 arrangements of the outer waters on that form, and B3LYP-D4 relaxed the whole of the likeliest cluster in which the solute keeps its protons and ligands. Its vibrations are from one-sided differences of DFT's forces, less the potential's estimate of their anharmonic error. A solute X has the chemical potential of X(H₂O)₁₂, less that of (H₂O)₁₂ at a twelfth of the liquid's concentration. One minimum so stands for the liquid's many arrangements. Bound waters may come off as it relaxes, which leaves more than 12 outer ones, and those further ones are subtracted at water's own chemical potential. The solute's conformation isn't searched again among the waters, so it may keep an inner hydrogen bond that they would really open. A free ligand, or an ion with only water's ligands, usually has the mean of two or three independent searches. Any CCSD(T) value with outer waters is ωB97M-V's, plus what CCSD(T) changes in the reaction without them, in which each proton is for this counted as H₃O⁺ less H₂O. There is none if a species has another form among the waters.", "free_energies": "All methods share the terms for nuclear motion: a rigid rotor with B3LYP-D4's unscaled harmonic vibrations, from differences of its forces, with Grimme's free-rotor entropy for modes under about 100 cm⁻¹. Small imaginary wavenumbers, which waters' nearly free turns often give, count as real. The terms include the spin's multiplicity and the symmetry number, which for a complex and its clusters is that of its donors on the nearest ideal polyhedron, halved if it's chiral and its ligand isn't. A linear complex has the whole molecule's, if that is larger. Other forms, conformers and orbital degeneracy aren't counted. Solutes are at 1 mol/L, and water is the pure liquid.", "stand_ins": "So it searched again, with a closed-shell element standing in for the centre, for the forms and outer waters of [Fe(C₄H₄O₆)(OH)(H₂O)₃]⁻. DFT relaxed both results with the real element, and the second was taken if it was clearly lower or a new form.", "energies": "Final energies are single points by PySCF, in the def2-TZVPD basis with density fitting, in SMD's continuum of water at 25 °C, with SMD18's radii for Br and I and at least 2 Å for each metal. Elements past Kr have def2's scalar-relativistic core potentials, and there is no other relativity, no spin–orbit coupling and no counterpoise correction. The second continuum is C-PCM, with 1.2 times the van der Waals radii (1.32 Å for H, and at least 2.4 Å for metals) and no surface tensions. The values in a vacuum are on the same structures. There most ions with two or more negative charges don't bind their last electrons, which only the basis holds in. Open shells are unrestricted. Several fillings of the centre's open shell were tried where its levels lie close.", "water": "With outer waters, a water molecule's chemical potential is the step from (H₂O)₁₂ to (H₂O)₁₃, by the means of about 16 searches of each. Without them, it's that of one molecule in the continuum, at 55.34 mol/L.", "protons": "With outer waters, the proton's chemical potential is calculated, as the step from (H₂O)₁₂ to H⁺(H₂O)₁₂. Without them it isn't calculated: its hydration free energy is −1112.5 kJ/mol, which Tissandier and colleagues derived from measurements (as given by Kelly, Cramer and Truhlar, J. Phys. Chem. B 111, 408).", "properties": "Charges, spins and Wiberg's bond orders are of ωB97M-V's orbitals in SMD, in intrinsic atomic orbitals that are built on the free atoms' Hartree–Fock orbitals. The frontier levels are that calculation's too, where the lowest empty one is often a diffuse state, and the dipole is about the centre of mass.", "tests": "Of 464 species that were searched again with twice the starts, 13 came out over 14 kJ/mol lower with outer waters, which is 2.5 powers of ten in a constant, and 13 as much higher. The largest fall was 25 kJ/mol. Of 925 searches of outer waters on ions that had several, 1 ended over 25 kJ/mol above their middle one, or the lower of two. Such a stray is left out, but wouldn't be noticed in a complex with a ligand, which nearly always has only one. In 189 reactions with no outer waters, ωB97M-V/def2-QZVPPD was 2.9 kJ/mol from the main method on average (4.2% of their free energies' mean size). In 189 reactions with no outer waters, ωB97M-V by Psi4 was 0.9 kJ/mol from the main method on average (1.3% of their free energies' mean size).", "runs": "The runs below include those on rival forms, whose warnings needn't apply to the forms that are used."}, "results": [{"model": "with 12 outer waters", "equation": "[Fe(C₄H₄O₆)(H₂O)₃] + 2 H₂O ⇌ [Fe(C₄H₄O₆)(OH)(H₂O)₄]⁻ + H⁺", "known_error": "Against 183 pKa values of complexes and oxoacids that were measured, or follow from measured constants, ωB97M-V's values with 12 outer waters were 1.6 powers of ten off on average (26% of their mean size), with a mean error of −0.3. The other methods' average misses were: PBE0-D3(BJ) 2.2, r²SCAN-D4 2.6, CCSD(T) 2.1 (on 81). Between like-charged cases that differ only in the ion or the ligand, the 1548 changes were off by 55% of their measured mean size, and 90% of the 1221 of a power of ten or more had the right sign. Within one oxidation state, the 563 changes were off by 80% of their measured mean size, and 85% of the 362 of a power of ten or more had the right sign. The check of ωB97M-V, whose marks were 2 powers of ten, 50% and 85%, was missed. For the 50 with this case's charges, the mean error was −1.0, with a standard deviation of 2.2. For the 9 with this ligand, the mean error was −1.7, with a standard deviation of 3.1. Too few have this ion to give an error for those.", "scatter": "Independent searches of one solute's outer waters scatter by about 6 kJ/mol, which here is a standard deviation of about 1.4 in the value.", "pKa": {"ωB97M-V": 9.8, "PBE0-D3(BJ)": 10.2, "r²SCAN-D4": 7.4}, "agreement": "The 3 methods agree in sign, and span 2.8, or 29% of ωB97M-V's value. They share the structures and the model of the water, whose errors aren't in that spread."}, {"model": "with no outer waters", "equation": "[Fe(C₄H₄O₆)(H₂O)₃] + H₂O ⇌ [Fe(C₄H₄O₆)(OH)(H₂O)₃]⁻ + H⁺", "known_error": "Against 184 pKa values of complexes and oxoacids that were measured, or follow from measured constants, ωB97M-V's values with no outer waters were 3.7 powers of ten off on average (61% of their mean size), with a mean error of −1.6. The other methods' average misses were: PBE0-D3(BJ) 3.7, r²SCAN-D4 3.6, LC-ωPBE-D3(BJ) 3.8, CCSD(T) 4.3 (on 98). Between like-charged cases that differ only in the ion or the ligand, the 1583 changes were off by 91% of their measured mean size, and 87% of the 1256 of a power of ten or more had the right sign. Within one oxidation state, the 564 changes were off by 118% of their measured mean size, and 85% of the 363 of a power of ten or more had the right sign. The check of ωB97M-V, whose marks were 2 powers of ten, 50% and 85%, was missed. For the 51 with this case's charges, the mean error was −1.4, with a standard deviation of 3.9. For the 9 with this ligand, the mean error was −3.4, with a standard deviation of 1.5. Too few have this ion to give an error for those.", "pKa": {"ωB97M-V": 11.2, "PBE0-D3(BJ)": 12.4, "r²SCAN-D4": 10.4, "LC-ωPBE-D3(BJ)": 14.3}, "agreement": "The 4 methods agree in sign, and span 3.9, or 35% of ωB97M-V's value. They share the structures and the model of the water, whose errors aren't in that spread.", "in_another_continuum": {"ωB97M-V in C-PCM": 10.3}}], "free_energy's_parts_kJ_per_mol": {"ωB97M-V energy in a vacuum": 1174.7, "ωB97M-V SMD solvation": 10.6, "the protons' cited hydration": -1112.5, "B3LYP-D4 nuclear motion, with spin and symmetry": -8.6, "total with no outer waters": 64.1, "ωB97M-V change to the model with outer waters": -8.1, "total with 12 outer waters": 56.0}, "species": [{"species": "[Fe(C₄H₄O₆)(H₂O)₃]", "spin": "quintet", "spins_tried": ["quintet"], "ωB97M-V_⟨S²⟩": 6.006, "coordination_number": 6, "shape": "octahedral", "opposite_each_other": ["H₂O and alcohol OH of C₄H₄O₆", "H₂O and carboxyl O of C₄H₄O₆", "H₂O and carboxyl O of C₄H₄O₆"], "bonds_to_the_centre": [{"donor": "carboxyl O of C₄H₄O₆", "B3LYP-D4_lengths_Å": [2.065, 2.122], "ωB97M-V_bond_orders": [0.21, 0.18]}, {"donor": "alcohol OH of C₄H₄O₆", "B3LYP-D4_lengths_Å": [2.191], "ωB97M-V_bond_orders": [0.13]}, {"donor": "H₂O", "B3LYP-D4_lengths_Å": [2.166, 2.168, 2.169], "ωB97M-V_bond_orders": [0.15, 0.15, 0.15]}], "ωB97M-V_charges_e": {"Fe": 1.42, "C₄H₄O₆": -1.68, "H₂O, on average": 0.09}, "ωB97M-V_spin_on_the_centre": 3.78, "the_ligands'_movable_protons_are_on": {"alcohol O, bound to the centre": 1, "alcohol O": 1}, "most_positive_proton": {"on": "O", "ωB97M-V_charge_e": 0.434, "B3LYP-D4_bond_length_Å": 0.971}, "ωB97M-V_levels_eV": {"highest filled": -8.512, "lowest empty": 0.556}, "ωB97M-V_dipole_D": 23.54, "ωB97M-V_SMD_solvation_energy_kJ_per_mol": -279.0, "B3LYP-D4_zero_point_energy_kJ_per_mol": 431.4, "symmetry_number": 1, "searched": {"relaxations by the learned potential": 792, "constitutions ranked by DFT": 88, "forms that DFT began to relax": 11}, "other_forms": [{"form": "[Fe(C₄H₄O₆)(H₂O)₅]", "spin": "quintet", "shape": "octahedral", "donors": {"carboxyl O of C₄H₄O₆": 1, "H₂O": 5}, "the_ligands'_movable_protons_are_on": {"alcohol O": 2}, "free_energy_above_it_with_no_outer_waters_kJ_per_mol": {"ωB97M-V": 8.1, "PBE0-D3(BJ)": 5.6, "r²SCAN-D4": 0.8, "LC-ωPBE-D3(BJ)": 15.7}}, {"form": "[Fe(C₄H₄O₆)(H₂O)₄]", "spin": "quintet", "shape": "octahedral", "donors": {"carboxyl O of C₄H₄O₆": 2, "H₂O": 4}, "the_ligands'_movable_protons_are_on": {"alcohol O": 2}, "free_energy_above_it_with_no_outer_waters_kJ_per_mol": {"ωB97M-V": 9.3, "PBE0-D3(BJ)": 9.6, "r²SCAN-D4": 3.2, "LC-ωPBE-D3(BJ)": 16.3}}], "B3LYP-D4_harmonic_wavenumbers_cm⁻¹": "46 57 68 77 90 98 106 110 116 117 130 138 169 187 204 237 272 284 297 306 314 341 352 358 381 390 394 436 448 509 518 527 552 554 644 720 767 860 872 962 1042 1072 1130 1195 1210 1311 1324 1345 1358 1445 1446 1574 1579 1581 1625 1643 2998 3103 3627 3750 3752 3755 3756 3827 3830 3832", "B3LYP-D4_atoms_Å": "Fe 0.000 0.000 0.000; O 1.909 -0.531 0.759; C 1.902 -1.369 1.724; O 2.892 -1.696 2.399; C 0.533 -1.974 2.092; O -0.266 -1.977 0.906; C -0.181 -1.178 3.214; O 0.410 -1.469 4.458; C -0.240 0.349 2.988; O -0.567 0.773 1.829; O -0.001 1.072 3.969; H 0.679 -3.002 2.452; H -1.235 -1.521 3.203; O 0.525 1.959 -0.770; O -1.959 0.279 -0.881; O 0.592 -0.919 -1.873; H -1.150 -2.333 1.092; H 0.488 -0.611 4.918; H 1.443 2.239 -0.623; H 0.350 2.130 -1.709; H -2.717 -0.097 -0.405; H -2.216 1.190 -1.096; H 1.175 -1.691 -1.779; H -0.135 -1.209 -2.447", "forms_compared_with_outer_waters": {"about": "Each is from its own search, and as DFT left it. Their free energies are by ωB97M-V and the learned potential's vibrations, and are unsure by about 10 kJ/mol. ", "forms": [{"form": "[Fe(C₄H₄O₆)(H₂O)₃]", "spin": "quintet", "shape": "octahedral", "donors": {"carboxyl O of C₄H₄O₆": 2, "alcohol OH of C₄H₄O₆": 1, "H₂O": 3}, "the_ligands'_movable_protons_are_on": {"alcohol O, bound to the centre": 1, "alcohol O": 1}, "free_energy_kJ_per_mol": 0}, {"form": "[Fe(C₄H₄O₆)(H₂O)₅]", "spin": "quintet", "shape": "octahedral", "donors": {"carboxyl O of C₄H₄O₆": 1, "H₂O": 5}, "the_ligands'_movable_protons_are_on": {"alcohol O": 2}, "free_energy_kJ_per_mol": 8}]}, "its_clusters_with_outer_waters": [{"hydrogen_bonds_given_to_the_outer_waters": 7, "hydrogen_bonds_taken_from_them": 5, "ωB97M-V_charge_on_them_e": 0.18, "B3LYP-D4_bonds_to_the_centre_Å": {"carboxyl O of C₄H₄O₆": [2.133, 2.175], "alcohol OH of C₄H₄O₆": [2.186], "H₂O": [2.115, 2.13, 2.139]}, "ωB97M-V_chemical_potential_less_that_with_no_outer_waters_kJ_per_mol": -34.4}], "the_first_cluster's_B3LYP-D4_atoms_Å": "Fe 0.000 0.000 0.000; O 1.981 -0.457 0.772; C 2.035 -1.160 1.830; O 3.090 -1.517 2.398; C 0.684 -1.534 2.452; O -0.251 -1.667 1.392; C 0.212 -0.459 3.466; O 0.985 -0.538 4.641; C 0.208 0.983 2.920; O -0.284 1.177 1.756; O 0.647 1.874 3.666; H 0.787 -2.482 3.000; H -0.846 -0.697 3.688; O 0.603 1.714 -1.111; O -2.023 0.230 -0.571; O 0.261 -1.296 -1.682; H -1.163 -1.887 1.743; H 1.188 0.386 4.885; H 1.541 1.829 -1.409; H 0.027 2.009 -1.854; H -2.677 -0.505 -0.542; H -2.489 1.088 -0.694; H 1.186 -1.588 -1.914; H -0.124 -0.896 -2.510; O 3.195 2.078 -1.879; H 3.293 2.057 -2.843; H 3.658 1.267 -1.554; O -2.727 -2.198 2.176; H -2.838 -3.093 2.530; H -3.152 -2.215 1.284; O -3.491 -2.064 -0.429; H -2.809 -2.658 -0.845; H -4.336 -2.260 -0.860; O -2.904 2.783 -0.928; H -3.811 3.118 -0.863; H -2.396 3.173 -0.164; O -1.410 -3.473 -1.410; H -0.757 -2.735 -1.481; H -1.065 -4.045 -0.708; O 5.611 -1.047 1.364; H 4.719 -1.227 1.751; H 6.053 -1.909 1.343; O -1.386 3.587 1.143; H -0.922 2.745 1.387; H -0.680 4.194 0.874; O 3.200 -3.268 4.524; H 3.752 -3.992 4.193; H 3.127 -2.644 3.763; O 4.091 -0.270 -0.839; H 4.848 -0.514 -0.262; H 3.323 -0.301 -0.208; O 2.744 -2.136 -2.298; H 3.356 -1.499 -1.850; H 2.934 -2.052 -3.245; O -1.238 2.411 -3.032; H -1.127 3.182 -3.608; H -1.939 2.648 -2.376; O -0.814 -0.175 -3.874; H -1.048 0.751 -3.624; H -1.657 -0.597 -4.099"}, {"species": "[Fe(C₄H₄O₆)(OH)(H₂O)₃]⁻", "spin": "quintet", "spins_tried": ["quintet"], "ωB97M-V_⟨S²⟩": 6.007, "coordination_number": 5, "shape": "distorted trigonal bipyramidal", "opposite_each_other": ["H₂O and H₂O"], "bonds_to_the_centre": [{"donor": "carboxyl O of C₄H₄O₆", "B3LYP-D4_lengths_Å": [2.055], "ωB97M-V_bond_orders": [0.21]}, {"donor": "OH", "B3LYP-D4_lengths_Å": [1.914], "ωB97M-V_bond_orders": [0.4]}, {"donor": "H₂O", "B3LYP-D4_lengths_Å": [2.143, 2.246, 2.261], "ωB97M-V_bond_orders": [0.16, 0.13, 0.13]}], "ωB97M-V_charges_e": {"Fe": 1.39, "C₄H₄O₆": -1.62, "H₂O, on average": -0.0, "OH": -0.76}, "ωB97M-V_spin_on_the_centre": 3.75, "the_ligands'_movable_protons_are_on": {"alcohol O": 2}, "most_positive_proton": {"on": "O", "ωB97M-V_charge_e": 0.42, "B3LYP-D4_bond_length_Å": 0.97}, "ωB97M-V_levels_eV": {"highest filled": -8.2, "lowest empty": 0.748}, "ωB97M-V_dipole_D": 3.19, "ωB97M-V_SMD_solvation_energy_kJ_per_mol": -299.2, "B3LYP-D4_zero_point_energy_kJ_per_mol": 468.1, "symmetry_number": 1, "searched": {"relaxations by the learned potential": 528, "constitutions ranked by DFT": 64, "forms that DFT began to relax": 18}, "other_forms": [{"form": "[Fe(C₄H₄O₆)(OH)(H₂O)₂]⁻", "spin": "quintet", "shape": "octahedral", "donors": {"carboxyl O of C₄H₄O₆": 1, "alcohol OH of C₄H₄O₆": 2, "H₂O": 2, "OH": 1}, "the_ligands'_movable_protons_are_on": {"alcohol O, bound to the centre": 2}, "free_energy_above_it_with_no_outer_waters_kJ_per_mol": {"ωB97M-V": -1.8, "PBE0-D3(BJ)": 6.4, "r²SCAN-D4": 6.6, "LC-ωPBE-D3(BJ)": -3.7}}, {"form": "[Fe(C₄H₃O₆)(H₂O)₃]⁻", "spin": "quintet", "shape": "octahedral", "donors": {"carboxyl O of C₄H₃O₆": 1, "alcohol O of C₄H₃O₆": 1, "alcohol OH of C₄H₃O₆": 1, "H₂O": 3}, "the_ligands'_movable_protons_are_on": {"alcohol O, bound to the centre": 1}, "free_energy_above_it_with_no_outer_waters_kJ_per_mol": {"ωB97M-V": -0.2, "PBE0-D3(BJ)": 7.9, "r²SCAN-D4": 7.8, "LC-ωPBE-D3(BJ)": -2.1}}], "B3LYP-D4_harmonic_wavenumbers_cm⁻¹": "36 47 65 88 109 116 120 131 133 147 163 168 175 195 211 219 227 243 260 300 327 350 365 375 385 399 410 422 505 508 521 529 534 562 568 600 666 708 754 765 810 846 857 901 964 1040 1093 1121 1189 1261 1281 1330 1353 1406 1438 1459 1587 1600 1607 1608 1614 3047 3108 3250 3300 3345 3590 3613 3799 3805 3809 3818", "B3LYP-D4_atoms_Å": "Fe 0.000 0.000 0.000; O 1.469 -1.027 1.005; C 2.256 -0.629 1.925; O 2.812 0.491 1.956; C 2.454 -1.596 3.106; O 2.329 -2.949 2.720; C 1.435 -1.272 4.242; O 1.715 -0.033 4.851; C -0.005 -1.302 3.694; O -0.679 -0.245 3.823; O -0.384 -2.356 3.115; H 3.464 -1.452 3.514; H 1.538 -2.088 4.979; O -1.348 -1.706 0.620; O -1.022 1.103 1.528; O -0.648 0.169 -1.793; O 1.516 1.654 -0.106; H 1.373 -3.118 2.595; H 0.916 0.513 4.708; H -1.211 -2.493 0.071; H -1.089 -1.987 1.535; H -0.628 1.973 1.696; H -0.994 0.628 2.400; H -1.427 -0.363 -2.007; H 1.164 2.527 0.128; H 2.109 1.392 0.649", "forms_compared_with_outer_waters": {"about": "Each is from its own search, and as DFT left it. Their free energies are by ωB97M-V and B3LYP-D4's vibrations, since the learned potential's were in doubt here.", "forms": [{"form": "[Fe(C₄H₄O₆)(OH)(H₂O)₄]⁻", "spin": "quintet", "shape": "octahedral", "donors": {"carboxyl O of C₄H₄O₆": 1, "H₂O": 4, "OH": 1}, "the_ligands'_movable_protons_are_on": {"alcohol O": 2}, "free_energy_kJ_per_mol": 0}, {"form": "[Fe(C₄H₄O₆)(OH)(H₂O)₂]⁻", "spin": "quintet", "shape": "octahedral", "donors": {"carboxyl O of C₄H₄O₆": 1, "alcohol OH of C₄H₄O₆": 2, "H₂O": 2, "OH": 1}, "the_ligands'_movable_protons_are_on": {"alcohol O, bound to the centre": 2}, "free_energy_kJ_per_mol": 9}, {"form": "[Fe(C₄H₄O₆)(OH)(H₂O)₃]⁻", "spin": "quintet", "shape": "trigonal bipyramidal", "donors": {"carboxyl O of C₄H₄O₆": 1, "H₂O": 3, "OH": 1}, "the_ligands'_movable_protons_are_on": {"alcohol O": 2}, "free_energy_kJ_per_mol": 11}]}, "its_clusters_with_outer_waters": [{"its_form_in_this_cluster": {"form": "[Fe(C₄H₄O₆)(OH)(H₂O)₄]⁻", "spin": "quintet", "shape": "octahedral", "donors": {"carboxyl O of C₄H₄O₆": 1, "H₂O": 4, "OH": 1}, "the_ligands'_movable_protons_are_on": {"alcohol O": 2}}, "hydrogen_bonds_given_to_the_outer_waters": 6, "hydrogen_bonds_taken_from_them": 9, "ωB97M-V_charge_on_them_e": -0.28, "B3LYP-D4_bonds_to_the_centre_Å": {"carboxyl O of C₄H₄O₆": [2.092], "OH": [1.986], "H₂O": [2.217, 2.264, 2.272, 2.286]}, "ωB97M-V_chemical_potential_less_that_with_no_outer_waters_kJ_per_mol": -40.5}], "the_first_cluster's_B3LYP-D4_atoms_Å": "Fe 0.000 0.000 0.000; O 1.344 -0.975 1.272; C 1.925 -0.665 2.346; O 2.355 0.488 2.621; C 2.057 -1.790 3.388; O 2.208 -3.061 2.778; C 0.811 -1.816 4.321; O 0.718 -0.633 5.079; C -0.482 -2.063 3.516; O -1.418 -1.234 3.685; O -0.504 -3.044 2.727; H 2.942 -1.601 4.010; H 0.950 -2.685 4.988; O -0.977 -2.063 0.116; O -1.123 0.714 1.774; O -1.225 0.886 -1.288; O 1.490 1.697 0.162; H 1.300 -3.360 2.538; H -0.167 -0.264 4.890; H -0.387 -2.652 -0.411; H -0.878 -2.396 1.037; H -0.629 1.403 2.289; H -1.289 0.003 2.430; H -2.122 0.506 -1.346; H 1.087 2.573 0.371; H 1.953 1.434 0.985; O 1.330 -0.760 -1.678; H 1.169 -1.725 -1.789; H 1.011 -0.310 -2.499; O 3.253 -3.380 0.185; H 2.957 -3.222 1.108; H 3.572 -2.502 -0.129; O 0.959 -3.437 -1.272; H 0.912 -4.212 -1.851; H 1.797 -3.525 -0.740; O 0.371 2.487 3.198; H 1.157 1.919 3.071; H 0.416 3.155 2.480; O -3.732 -2.372 0.023; H -3.887 -2.058 0.947; H -2.750 -2.361 -0.049; O 3.918 -0.843 -0.771; H 4.537 -0.847 -1.516; H 3.028 -0.708 -1.176; O -3.767 1.332 1.262; H -3.923 0.958 0.367; H -2.804 1.193 1.416; O 0.211 4.020 0.888; H 0.506 4.898 0.607; H -0.645 3.835 0.407; O -1.982 3.271 -0.444; H -1.668 2.374 -0.787; H -2.699 3.041 0.171; O -3.991 0.027 -1.205; H -4.718 0.074 -1.843; H -3.999 -0.898 -0.840; O 0.026 0.707 -3.573; H -0.525 0.856 -2.736; H 0.439 1.561 -3.766; O -3.989 -1.243 2.550; H -4.015 -0.327 2.198; H -3.091 -1.324 2.946; O 3.792 1.062 4.888; H 3.280 0.829 4.077; H 4.510 1.629 4.569"}], "run_times": ["a search by a learned potential (OrbMol-v2, with a cheap continuum), with single points by B3LYP-D4 in C-PCM water in PySCF (30 atoms): 1,247 s on 16 vCPUs (AMD EPYC).", "relaxation of the likeliest forms by B3LYP-D4 in C-PCM water, in PySCF, 4 runs (24 to 30 atoms): 874 to 2,982 s each on 16 vCPUs (AMD EPYC, Intel Xeon).", "a search by a learned potential (OrbMol-v2, with a cheap continuum), with single points and forces by B3LYP-D4 in C-PCM water in PySCF, 3 runs (29 to 30 atoms): 1,285 to 2,217 s each on 16 vCPUs (AMD EPYC, Intel Xeon).", "a search by a learned potential (OrbMol-v2, with a cheap continuum), with single points by B3LYP-D4 in C-PCM water in PySCF (3 atoms): 18 s on 8 vCPUs (AMD EPYC).", "relaxation of the likeliest forms by B3LYP-D4 in C-PCM water, in PySCF (3 atoms): 17 s on 4 vCPUs (AMD EPYC).", "vibrations by B3LYP-D4 in C-PCM water, in PySCF (3 atoms): 5 s on 4 vCPUs (AMD EPYC).", "def2-TZVPD single points in PySCF, in four functionals in SMD water, and in ωB97M-V also in C-PCM and a vacuum (3 atoms): 11 s on 4 vCPUs (AMD EPYC).", "def2-TZVPD single points in PySCF, in four functionals in SMD water, and in ωB97M-V also in C-PCM and a vacuum, 12 runs (23 to 30 atoms): 628 to 1,587 s each on 8 vCPUs (AMD EPYC, Intel Xeon).", "vibrations by B3LYP-D4 in C-PCM water, in PySCF, 3 runs (26 to 30 atoms): 959 to 1,465 s each on 32 vCPUs (AMD EPYC, Intel Xeon).", "vibrations by B3LYP-D4 in C-PCM water, in PySCF, 3 runs (23 to 24 atoms): 992 to 1,571 s each on 16 vCPUs (AMD EPYC).", "a search of outer waters by a learned potential (OrbMol-v2, with a cheap continuum), 5 runs (59 to 66 atoms): 796 to 1,561 s each on 32 vCPUs (AMD EPYC, Intel Xeon).", "relaxation with outer waters by B3LYP-D4 in C-PCM water, in PySCF, 8 runs (59 to 66 atoms): 1,925 to 2,787 s each on 32 vCPUs (AMD EPYC, Intel Xeon).", "def2-TZVPD single points in PySCF, in three functionals in SMD water, 5 runs (59 to 66 atoms): 1,423 to 2,077 s each on 32 vCPUs (AMD EPYC).", "vibrations with outer waters by B3LYP-D4 in C-PCM water, in PySCF, 22 runs (59 to 65 atoms): 1,904 to 7,997 s each on 32 vCPUs (AMD EPYC, Intel Xeon).", "a search by a learned potential (OrbMol-v2, with a cheap continuum and a closed-shell stand-in for the centre), with single points and forces by B3LYP-D4 in C-PCM water in PySCF (29 atoms): 1,774 s on 16 vCPUs (AMD EPYC).", "a search for forms with more bound waters by a learned potential (OrbMol-v2, with a cheap continuum), with single points by B3LYP-D4 in C-PCM water in PySCF (29 atoms): 334 s on 8 vCPUs (Intel Xeon).", "a search of outer waters by a learned potential (OrbMol-v2, with a cheap continuum), with a closed-shell stand-in for the centre, 3 runs (59 to 65 atoms): 1,097 to 2,498 s each on 32 vCPUs (AMD EPYC, Intel Xeon)."]}